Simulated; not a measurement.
{"formula": "Al2Mo3O12", "space_group": "Pbcn", "property": "lattice thermal conductivity", "of": {"temperature_K": 300}, "method": {"name": "the phonons' Boltzmann equation by relaxation times, with three-phonon and isotope scattering, and wave-like tunnelling between branches, on forces from r²SCAN", "program": "The DFT code and phono3py 4.13, with our own scripts for the force constants", "known_error": "In our tests near 300 K, some in PBEsol, crystals that were too anharmonic for this method or had imaginary modes came out at 0.3 to 4 times the measured value."}, "notes": ["The crystal is taken as perfectly ordered, and any mixing of its elements on one kind of site, as in a solid solution, would usually lower the conductivity, and greatly if their masses differ widely.", "An element's sites are numbered in the order in which the structure lists them.", "The remaining notes are on the crystal's structure and ground state.", "In a wide-gap oxide of Ti, V, Nb, Ta, Mo or W, the gap in r²SCAN is typically 0 to 15% below the measured edge of absorption, by our tests."], "caution": "Some of these results are doubtful; see the notes after them.", "values": {"conductivity_W_per_m_K": null}, "structure": {"cell": {"a": 12.541, "b": 9.048, "c": 9.13}, "sites": [["Al", "8d", 0.1195, 0.2502, 0.0356], ["Mo", "4c", 0, 0.5242, 0.25], ["Mo", "8d", 0.1452, 0.1019, 0.3799], ["O", "8d", 0.0208, 0.1796, 0.4239], ["O", "8d", 0.0628, 0.3652, 0.8825], ["O", "8d", 0.0965, 0.4102, 0.1667], ["O", "8d", 0.1401, 0.0906, 0.9069], ["O", "8d", 0.1722, 0.1365, 0.1935], ["O", "8d", 0.2439, 0.1802, 0.4929]], "relaxed_in": "r²SCAN", "starting_structure": "a calculated one from the Materials Project"}, "ground_state": {"method": "r²SCAN", "program": "dft", "energy_above_hull_meV_per_atom": 0, "magnetic_order": "none"}, "notes_on_the_results": {"notes": ["The conductivity isn't settled, since the fitted force constants give imaginary phonons, among them one of 7i cm⁻¹ at Γ, with 92% of its kinetic energy on O (25% on O4 and 19% on O1), which may be the fit's error or a real instability.", "With the imaginary modes simply left out, phono3py gives 1.7 W/(m K) at 300 K, as a mean over directions, with principal values from 1.3 to 1.9. That is by relaxation times and tunnelling, and without four-phonon scattering. It may be far off, and counts as no value. In our test in DFT, five real crystals with modes of up to 110i cm⁻¹ came out at 0.3 to 1.9 times their measured conductivities.", "In its harmonic spectrum, by frozen waves, a mode at Γ or on the zone's boundary is too soft, beside the calculation's noise, to be sure of its frequency or that it's real."]}, "run_times": {"this_property": ["Drawing of randomly displaced supercells: 8 s on 4 vCPUs (AMD EPYC).", "r²SCAN single point, 40 runs: from 16 s (204 atoms, 1 k-point) to 1.8 min (340 atoms, 2 k-points) on 16 vCPUs (AMD EPYC), summing to 33 min.", "r²SCAN DFPT permittivity and Born charges with their ground state (68 atoms, 8 k-points, further k-points of its own for the field's response): 70 s on 16 vCPUs (AMD EPYC).", "phono3py, harmonic phonons, after a fit of force constants to given forces (68 atoms, 75 q-points): 6.8 min on 16 vCPUs (AMD EPYC).", "phono3py, phonon Boltzmann transport by relaxation times with three-phonon scattering, after a fit of force constants to given forces (68 atoms, 75 q-points): 21 min on 16 vCPUs (AMD EPYC).", "Together these used 17 vCPU-hours."]}}